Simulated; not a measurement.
{"material": "amorphous SiO₂/largely crystalline HfO₂ with an oxide layer of Ce, at 3.6×10¹⁴ cations/cm²", "family": "thinner and thicker dipole layers between amorphous silica and largely crystalline hafnia", "design": {"dopant": "Ce", "codopant": null, "share": 50, "cations": 4}, "added_cations_1e14_per_cm2": {"Ce": 3.63}, "method": "Learned potentials made this structure. NEP89 quenched the two films, and PET-MAD relaxed them, and then, with every mass set to 25 u, melted the middle of the stack at 5000 K, held it at 3200 K for 4.5 ps, cooled it to 1400 K in 9 ps and then to 100 K, and relaxed it. r²SCAN at 500 eV (PAW, Γ point, dipole correction) then relaxed it for up to 12 steps, towards 0.12 eV/Å. Atoms tagged 0 stayed where the potentials put them, and those tagged 2 moved as one body. The undoped stacks' and crystalline oxides' values were calculated beforehand in the DFT code, with the same PAW files. A threshold shift is the vacuum step of a blank, which is the same stack with a layer of HfO₂, less this stack's. The blank's layer has as many cations as this one. What HSE06 adds to the blank is taken from a blank with eight. No cell was tested for whether bonds still join the silica to the hafnia.", "check_against_measurements": "At this dose the method failed its check. With La, Al and Y, mean shifts from the blank were 0.165 V off, where predicting no shift gives 0.166, though the three came out in the measured order. From the stack with no layer, which wasn't the check's zero, they were 0.05 V off. The measured values were interpolated or scaled from other doses, and the other elements and quantities are unchecked at this one. No measured shift was compared for Ce.", "limits": "There is no silicon channel, gate metal or fixed charge, and the layer was put at the interface by hand. The potentials have no explicit long-range electrostatics. PET-MAD's energies favour large dipoles more than r²SCAN's do, so it probably exaggerates differences between layers. The slab's free faces can set its gap. The melt's height is fixed by an assumed volume for each oxide, which the added thickness mostly repeats.", "note": "This is one small glass. Its step scatters from glass to glass by 0.6 to 1.2 V, depending on the layer, so only the mean of many is a prediction. A state's shares are as the DFT code divides it among the atoms, and another division would give other shares.", "zero_of_the_shifts": "The blank only adds HfO₂ to HfO₂, which should shift nothing, yet its vacuum step lies 0.21 ± 0.05 V from that of the stack with no layer, for an unknown cause. So the zero of these shifts is unsure by about that much, and those from the blank were mostly more negative than the measured ones.", "threshold_shift_of_all_cells_V": {"mean": -0.343, "standard_error": 0.061, "cells": 125, "mean_from_the_stack_with_no_layer": -0.133}, "r2SCAN": {"vacuum_step_hafnia_less_silica_eV": -1.462, "slab_gap_eV": 1.065, "highest_filled_state_shares": {"O": 0.9, "Si": 0.0, "Hf": 0.03, "Ce": 0.07}, "lowest_empty_state_shares": {"O": 0.03, "Si": 0.0, "Hf": 0.0, "Ce": 0.97}, "threshold_shift_V": 0.798, "largest_force_left_eV_per_angstrom": 0.073, "dopants": {"Ce": {"effective_coordination_number": 4.55, "oxygen_bond_angstrom": 2.197, "share_of_its_oxygens_on_Si": 0.42, "share_of_its_oxygens_on_Hf": 0.68}}, "Si_O_Si_bridges": 42, "oxygens_on_one_Si": 12, "O_O_bonds": 0}, "structure_from_the_learned_potentials": {"cell_angstrom": [10.5, 10.5, 28.0], "elements": "O Si Si O Si Si O O O O O O O O Si Si O Si O O Si O Si O O O O O O O O O Si Si Si Si O Si O O O O O O O O O Si Si Si O O Si O Si Si Si O O Si O Si O O O O O O O O Si O O O O Hf O Hf Hf O O Hf O O Hf O O O O O O O O O Hf O O O O Hf Hf O Hf Hf Hf O O Hf O Hf O O Hf Hf Hf O Hf O Hf Hf O Hf O O O O O O O O O O O O Hf O O Hf O O Hf Hf O O O O Ce O O Ce O Ce Ce O O O", "tags": "001111010100100111101010100001111000001110011111100001000101111000001001212112212111211222221112121212211222212222211212111111122121111222211212111111111111", "positions_angstrom": [[3.792, 8.636, 7.81], [7.759, 6.128, 6.077], [9.146, 0.971, 9.478], [5.799, 6.616, 16.794], [0.069, 8.702, 9.088], [2.244, 9.534, 11.193], [2.529, 9.743, 5.881], [4.18, 5.084, 9.981], [0.84, 8.974, 7.685], [9.749, 7.317, 9.169], [9.82, 1.981, 8.213], [0.315, 0.647, 6.193], [1.242, 8.676, 10.247], [5.934, 2.507, 5.787], [5.158, 8.145, 8.552], [7.491, 8.785, 13.596], [9.229, 5.831, 12.265], [3.1, 1.308, 9.238], [7.256, 10.151, 14.369], [5.305, 6.587, 8.169], [0.549, 1.345, 16.079], [7.894, 6.068, 7.688], [4.305, 5.004, 11.588], [7.062, 10.428, 5.741], [6.028, 2.853, 10.188], [6.581, 5.103, 5.629], [7.075, 1.338, 7.939], [5.059, 8.904, 5.504], [7.426, 7.683, 5.668], [5.174, 8.328, 10.155], [3.477, 8.818, 12.064], [7.755, 7.621, 14.78], [9.318, 4.541, 11.317], [0.003, 4.905, 6.216], [1.467, 10.311, 6.966], [2.9, 5.617, 6.01], [6.392, 8.9, 7.809], [5.436, 4.038, 6.095], [2.925, 4.274, 12.017], [4.432, 6.532, 12.092], [7.563, 0.926, 10.081], [0.161, 3.307, 6.063], [8.515, 2.015, 5.89], [5.673, 4.341, 12.136], [0.623, 0.168, 14.96], [9.968, 1.28, 10.851], [2.496, 2.619, 10.018], [6.613, 3.075, 11.722], [6.204, 1.56, 9.25], [7.073, 1.446, 6.321], [10.377, 5.223, 7.815], [4.625, 1.343, 8.519], [3.629, 8.592, 6.174], [8.707, 4.938, 9.868], [6.535, 8.962, 6.17], [9.963, 1.967, 6.593], [4.356, 5.309, 8.434], [8.235, 3.402, 11.834], [9.2, 5.596, 5.495], [1.791, 3.274, 11.382], [3.065, 0.134, 10.358], [4.902, 8.027, 11.739], [9.513, 9.922, 9.148], [1.372, 5.433, 5.542], [4.016, 4.548, 5.423], [2.956, 5.472, 7.636], [5.168, 4.098, 7.71], [2.117, 0.875, 8.04], [0.364, 4.044, 11.092], [3.246, 7.139, 5.603], [9.157, 5.873, 8.668], [0.374, 2.597, 15.077], [4.231, 7.523, 22.577], [4.203, 1.192, 18.543], [0.733, 10.337, 22.532], [5.982, 0.103, 18.389], [2.592, 6.746, 16.956], [0.733, 3.717, 21.042], [4.233, 8.969, 21.055], [4.288, 6.48, 18.867], [5.985, 5.132, 20.56], [0.826, 7.888, 17.02], [7.882, 6.456, 18.199], [10.179, 6.29, 16.314], [4.232, 3.716, 21.044], [2.674, 9.223, 16.855], [8.956, 8.856, 12.878], [5.984, 10.382, 20.57], [0.732, 5.083, 22.517], [7.73, 10.337, 22.531], [7.735, 5.084, 22.517], [2.483, 5.131, 20.561], [9.406, 3.966, 16.875], [1.169, 8.043, 14.921], [4.27, 7.795, 17.414], [7.73, 2.279, 22.573], [9.393, 8.826, 16.989], [7.73, 7.524, 22.575], [6.145, 3.896, 16.982], [5.981, 6.379, 22.147], [6.127, 1.284, 14.553], [4.23, 2.277, 22.575], [0.733, 8.971, 21.057], [2.606, 10.497, 18.439], [7.8, 2.652, 17.045], [2.483, 2.602, 20.76], [9.483, 7.856, 20.765], [7.732, 8.97, 21.056], [9.481, 10.383, 20.575], [6.054, 5.278, 18.407], [5.981, 7.856, 20.764], [2.482, 10.383, 20.572], [9.482, 6.378, 22.147], [9.481, 1.136, 22.156], [2.482, 6.379, 22.147], [0.748, 9.49, 18.774], [9.566, 5.254, 18.441], [0.732, 2.279, 22.571], [9.287, 10.272, 18.448], [5.982, 1.132, 22.154], [7.747, 1.171, 18.543], [0.598, 4.465, 15.722], [4.429, 10.278, 14.558], [5.908, 9.126, 16.97], [0.76, 4.088, 18.96], [6.283, 1.823, 12.641], [1.421, 2.166, 12.504], [9.481, 2.604, 20.761], [4.236, 10.335, 22.529], [7.763, 2.309, 15.114], [4.233, 5.083, 22.517], [1.339, 9.985, 12.456], [0.702, 5.319, 14.001], [7.79, 4.004, 18.94], [7.5, 7.885, 16.822], [9.483, 5.131, 20.559], [5.98, 2.604, 20.76], [7.731, 3.718, 21.042], [2.483, 7.857, 20.765], [4.172, 4.01, 18.829], [2.439, 5.33, 18.486], [2.482, 1.134, 22.155], [7.633, 9.144, 18.879], [0.732, 7.523, 22.576], [4.444, 2.49, 14.92], [4.214, 9.2, 18.942], [10.003, 7.02, 13.83], [6.191, 8.43, 12.619], [1.909, 1.33, 17.009], [10.217, 1.009, 12.911], [2.308, 4.22, 16.728], [2.625, 9.637, 14.437], [4.134, 2.765, 16.841], [9.78, 1.206, 17.082], [6.016, 1.301, 16.726], [0.681, 6.633, 18.642]]}, "structure_after_r2SCAN": {"cell_angstrom": [10.5, 10.5, 28.0], "elements": "O Si Si O Si Si O O O O O O O O Si Si O Si O O Si O Si O O O O O O O O O Si Si Si Si O Si O O O O O O O O O Si Si Si O O Si O Si Si Si O O Si O Si O O O O O O O O Si O O O O Hf O Hf Hf O O Hf O O Hf O O O O O O O O O Hf O O O O Hf Hf O Hf Hf Hf O O Hf O Hf O O Hf Hf Hf O Hf O Hf Hf O Hf O O O O O O O O O O O O Hf O O Hf O O Hf Hf O O O O Ce O O Ce O Ce Ce O O O", "tags": "001111010100100111101010100001111000001110011111100001000101111000001001212112212111211222221112121212211222212222211212111111122121111222211212111111111111", "positions_angstrom": [[3.792, 8.636, 7.81], [7.759, 6.128, 6.077], [9.117, 0.983, 9.439], [5.586, 6.852, 16.697], [0.038, 8.711, 9.067], [2.155, 9.59, 11.18], [2.529, 9.743, 5.881], [4.165, 5.1, 9.982], [0.84, 8.974, 7.685], [9.73, 7.321, 9.172], [9.82, 1.981, 8.213], [0.315, 0.647, 6.193], [1.198, 8.697, 10.232], [5.934, 2.507, 5.787], [5.158, 8.145, 8.552], [7.315, 8.951, 13.598], [9.123, 5.949, 12.156], [3.092, 1.332, 9.234], [7.012, 10.236, 14.479], [5.305, 6.587, 8.169], [0.354, 1.54, 15.96], [7.894, 6.068, 7.688], [4.296, 5.04, 11.585], [7.062, 10.428, 5.741], [6.069, 2.923, 10.128], [6.581, 5.103, 5.629], [7.075, 1.338, 7.939], [5.059, 8.904, 5.504], [7.426, 7.683, 5.668], [5.111, 8.355, 10.151], [3.347, 8.826, 12.051], [7.615, 7.734, 14.706], [9.294, 4.595, 11.314], [0.003, 4.905, 6.216], [1.467, 10.311, 6.966], [2.9, 5.617, 6.01], [6.392, 8.9, 7.809], [5.436, 4.038, 6.095], [2.917, 4.306, 12.018], [4.401, 6.568, 12.097], [7.552, 0.947, 10.083], [0.161, 3.307, 6.063], [8.515, 2.015, 5.89], [5.679, 4.388, 12.108], [0.425, 0.34, 14.858], [9.971, 1.342, 10.781], [2.484, 2.66, 9.997], [6.61, 3.122, 11.681], [6.201, 1.589, 9.242], [7.073, 1.446, 6.321], [10.377, 5.223, 7.815], [4.625, 1.343, 8.519], [3.629, 8.592, 6.174], [8.712, 4.894, 9.834], [6.535, 8.962, 6.17], [9.963, 1.967, 6.593], [4.356, 5.309, 8.434], [8.238, 3.433, 11.856], [9.2, 5.596, 5.495], [1.792, 3.309, 11.372], [3.02, 0.179, 10.377], [4.795, 8.08, 11.726], [9.477, 9.929, 9.132], [1.372, 5.433, 5.542], [4.016, 4.548, 5.423], [2.956, 5.472, 7.636], [5.168, 4.098, 7.71], [2.117, 0.875, 8.04], [0.348, 4.084, 11.154], [3.246, 7.139, 5.603], [9.157, 5.873, 8.668], [0.173, 2.777, 14.936], [4.015, 7.774, 22.458], [3.983, 1.434, 18.393], [0.518, 10.588, 22.413], [5.763, 0.344, 18.281], [2.394, 6.974, 16.867], [0.517, 3.968, 20.923], [4.018, 9.22, 20.936], [4.087, 6.721, 18.785], [5.769, 5.383, 20.442], [0.617, 8.107, 16.951], [7.678, 6.692, 18.087], [10.015, 6.468, 16.244], [4.016, 3.967, 20.926], [2.456, 9.45, 16.75], [8.766, 9.098, 12.862], [5.769, 10.633, 20.452], [0.516, 5.334, 22.398], [7.514, 10.587, 22.413], [7.519, 5.334, 22.398], [2.267, 5.382, 20.442], [9.195, 4.166, 16.759], [0.974, 8.228, 14.84], [4.063, 8.018, 17.335], [7.514, 2.53, 22.454], [9.194, 9.033, 16.879], [7.514, 7.774, 22.457], [5.951, 4.138, 16.851], [5.766, 6.63, 22.028], [5.945, 1.448, 14.483], [4.015, 2.528, 22.456], [0.517, 9.221, 20.939], [2.395, 10.744, 18.331], [7.586, 2.874, 16.929], [2.267, 2.853, 20.641], [9.267, 8.107, 20.647], [7.517, 9.221, 20.937], [9.265, 10.634, 20.457], [5.854, 5.506, 18.286], [5.766, 8.107, 20.646], [2.266, 10.634, 20.454], [9.266, 6.628, 22.028], [9.265, 1.386, 22.038], [2.266, 6.629, 22.028], [0.539, 9.728, 18.659], [9.358, 5.479, 18.319], [0.517, 2.53, 22.453], [9.076, 10.494, 18.33], [5.766, 1.382, 22.035], [7.542, 1.395, 18.424], [0.391, 4.646, 15.63], [4.239, 10.494, 14.474], [5.685, 9.358, 16.887], [0.551, 4.313, 18.829], [6.246, 1.837, 12.541], [1.438, 2.179, 12.478], [9.266, 2.855, 20.643], [4.021, 10.586, 22.41], [7.58, 2.49, 15.0], [4.018, 5.333, 22.399], [1.202, 10.058, 12.402], [0.524, 5.508, 13.918], [7.581, 4.242, 18.819], [7.286, 8.125, 16.729], [9.267, 5.382, 20.441], [5.765, 2.854, 20.642], [7.515, 3.969, 20.924], [2.267, 8.108, 20.646], [3.964, 4.251, 18.688], [2.238, 5.55, 18.374], [2.266, 1.384, 22.036], [7.42, 9.378, 18.758], [0.517, 7.774, 22.457], [4.32, 2.721, 14.755], [3.985, 9.449, 18.834], [9.83, 7.21, 13.731], [6.036, 8.578, 12.62], [1.715, 1.556, 16.868], [10.118, 1.174, 12.842], [2.104, 4.442, 16.605], [2.461, 9.769, 14.385], [3.935, 3.006, 16.684], [9.593, 1.407, 16.962], [5.809, 1.537, 16.621], [0.474, 6.871, 18.563]]}, "run_times": ["melt and quench of 2 cells with the learned potential PET-MAD, 64 runs (156 atoms): 2,606 to 5,207 s each on 4 vCPUs (AMD EPYC, Intel Xeon).", "r²SCAN relaxation, 128 runs (156 atoms): 310 to 4,120 s each on 16 vCPUs (AMD EPYC, Intel Xeon).", "HSE06 single point, 4 runs (156 atoms): 414 to 1,351 s each on 16 vCPUs (AMD EPYC)."]}